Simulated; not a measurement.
{"formula": "NbSeBr3", "space_group": "P2/c", "property": "relaxed structure and formation energy", "method": {"name": "r²SCAN+rVV10", "program": "dft", "known_error": "On crystals of molecules or chains in our tests, it missed measured formation enthalpies by 0.07 eV per atom and volumes by 3% on average. Its competing phases and elements may have used any of our builds. Put on one zero, their energies agreed within 0.13 meV per atom in nine of ten, but about one magnetic run in fifty ended in another state."}, "notes": ["A learned potential took the relaxation's first steps, and DFT finished it. No distortion of lower symmetry was looked for, except any that an order of spins or orbitals brings, so the crystal may be unstable against one.", "The hull is built from a list of measured and predicted phases of these elements, in the same method. Most of those were relaxed by a learned potential and then loosely by DFT, which in a few left the potential's cell as it was.", "In our tests the cohesive energies of 22 transition metals missed by 0.4 eV per atom on average, and a compound carries its elements' errors in proportion.", "A label such as Br1 counts that element's sites, in the structure's order.", "The formation energy is relative to bcc Nb, trigonal Se and solid Br₂."], "caution": "Some of these results are doubtful; see the notes after them.", "values": {"formation_energy_eV_per_atom": -0.986, "energy_above_hull_meV_per_atom": 0, "cohesive_energy_eV_per_atom": 3.77, "band_gap_eV": 0.96, "gap_is_direct": false, "least_direct_gap_eV": 1.08, "density_g_per_cm3": 4.83, "volume_Å3_per_atom": 28.3, "magnetic_order": "none", "dimensions_of_bonding": 1, "is_polar": false, "nearest_neighbours_Å": {"Se–Se": 2.32, "Nb–Br": 2.53}, "neighbours": {"Nb": "5 Br at 2.53 to 2.74 Å, 2 Se at 2.58 and 2.66 Å and 1 Nb at 2.81 Å", "Se": "1 Se at 2.32 Å and 2 Nb at 2.58 and 2.66 Å", "Br1": "2 Nb at 2.67 and 2.74 Å (102° apart)", "Br2": "2 Nb at 2.58 and 2.71 Å (64° apart)", "Br3": "1 Nb at 2.53 Å"}, "lowest_mixture_of_other_formulas": [{"formula": "NbSe2Br2", "space_group": "C2/m", "share_of_atoms": 0.462, "formation_energy_eV_per_atom": -0.901, "structure_is_from": "the Materials Project"}, {"formula": "NbBr5", "space_group": "Pnma", "share_of_atoms": 0.369, "formation_energy_eV_per_atom": -1.008, "structure_is_from": "the Materials Project"}, {"formula": "Nb3SeBr7", "space_group": "P3m1", "share_of_atoms": 0.169, "formation_energy_eV_per_atom": -1.156, "structure_is_by_analogy": true}], "energy_above_that_mixture_meV_per_atom": -2}, "measured": ["Measured: volume 28.31 Å³/atom (293 K, diffraction)."], "structure": {"cell": {"a": 6.604, "b": 6.921, "c": 12.538, "beta": 99.07}, "sites": [["Nb", "4g", 0.0709, 0.142, 0.15], ["Se", "4g", 0.1637, 0.4143, 0.2996], ["Br", "4g", 0.1566, 0.1877, 0.5439], ["Br", "4g", 0.2556, 0.0639, 0.8074], ["Br", "4g", 0.3648, 0.2962, 0.0736]], "relaxed_in": "r²SCAN+rVV10", "before_relaxation": {"source": "a calculated one from the Materials Project", "space_group": "P2/c", "cell": {"a": 6.855, "b": 7.136, "c": 12.708, "beta": 98.38}, "sites": [["Nb", "4g", 0.0703, 0.1343, 0.1503], ["Se", "4g", 0.1566, 0.3993, 0.2983], ["Br", "4g", 0.1475, 0.1857, 0.54], ["Br", "4g", 0.2456, 0.0692, 0.805], ["Br", "4g", 0.3634, 0.2758, 0.0785]]}}, "notes_on_the_results": {"notes": ["Through its 2 Se and 5 Br, Nb shares a face with 1 Nb, and an edge with 1 Nb.", "The strongest bonds, judged by their lengths, form chains, and the shortest contact between those is Se–Br at 3.37 Å.", "Another structure of this formula, one built by analogy with a form of NbSeI₃, in space group C2/c, lies 6 meV per atom above the crystal.", "No lower state came from starting with parallel or opposed spins.", "The band gap is indirect, from the zone-boundary point k = (0, 0.5, 0) to the zone-boundary point k = (0.5, 0.5, 0). The least direct gap lies at the zone-boundary point k = (0, 0.5, 0). Here k is in the reciprocal axes of the conventional cell.", "At its size, the gap in r²SCAN+rVV10 is typically 20 to 40% too narrow, by our tests, and can be under half the real one."]}, "run_times": {"relaxation_and_ground_state": ["r²SCAN+rVV10 single point, 3 runs (20 atoms): from 8 s (12 k-points, light settings) to 25 s (12 k-points, spin-polarised, light settings) on 4 vCPUs (Intel Xeon 6975P-C), summing to 53 s.", "r²SCAN+rVV10 relaxation (20 atoms, 18 k-points, 9 steps): 46 s on 4 vCPUs (Intel Xeon Platinum 8488C).", "r²SCAN+rVV10 relaxation (20 atoms, 72 k-points, 2 steps): 14 s on 16 vCPUs (Intel Xeon).", "r²SCAN+rVV10 single point with band energies, 2 runs (20 atoms, 24 k-points): 3 s (bands at 20 k-points) and 3 s (bands at 56 k-points) on one H100 GPU.", "r²SCAN+rVV10 single point with band energies (20 atoms, 24 k-points, bands at 10 k-points): 32 s on 4 vCPUs (Intel Xeon Platinum 8488C).", "Together these used 12 vCPU-minutes and 6 s of an H100."]}}